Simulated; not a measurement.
{"formula": "C22H18Br2N2O8", "space_group": "C2/m", "property": "orbital make-up of the electronic states", "method": {"name": "r²SCAN+rVV10, with Löwdin's projections of the states", "program": "our DFT code", "known_error": "In our tests on 61 crystals, our DFT code and VASP agreed within 0.05 eV on a centre and 1 point on a share nine times in ten, but another choice of orbitals often changes a share by 10 to 60% of itself, and typically moves a centre by 0.1 eV, or by 0.3 for an early metal's d and 0.7 for a metal's p."}, "notes": ["Our DFT code projects the states on free atoms' orbitals, made orthogonal by Löwdin's method, and our own script averages over energy, so counts and shares are approximate.", "A shell's centre is the mean energy of the middle 80% of its filled states, over all its element's atoms, and its marks are the means around their 10% and 90% points. Its count includes its share of the bonds, so a formally empty shell has one too.", "What a shell has below the lowest energy that is counted, as in the 2s bands of N, O and F, is left out, so its count can be short.", "Energies are from the valence-band top, and states are counted down to −12 eV. A shell may have gaps between its marks, so its centre is a mean and needn't be a level. Weight in a distant band can pull a mark far out, and the centre too.", "The shares of the highest filled and the lowest empty state are means over any states that are degenerate with them. Those within 0.3 eV can differ, since a flatter band nearby can outweigh that state.", "The rest of the states lies in shells that aren't named, such as most elements' outer s, or in no orbital, as between the atoms.", "These states are calculated without spin–orbit coupling, which would split Br 4p.", "The remaining notes are on the crystal's structure and ground state.", "In a crystal of molecules, the gap in r²SCAN+rVV10 was typically 35 to 45% narrower than by G₀W₀ in our tests."], "structure": {"cell": {"a": 29.903, "b": 9.319, "c": 3.782, "beta": 91.31}, "sites": [["C", "4g", 0, 0.1453, 0], ["C", "4i", 0.2718, 0, 0.7893], ["C", "4i", 0.3567, 0, 0.0785], ["C", "8j", 0.036, 0.0758, 0.1655], ["C", "8j", 0.0702, 0.1768, 0.3318], ["C", "8j", 0.1641, 0.3701, 0.9952], ["C", "8j", 0.2071, 0.37, 0.1428], ["H", "4g", 0, 0.2611, 0], ["H", "4i", 0.104, 0, 0.5138], ["H", "4i", 0.4249, 0, 0.0357], ["H", "8j", 0.0912, 0.4105, 0.6087], ["H", "8j", 0.1475, 0.2696, 0.9338], ["H", "8j", 0.2235, 0.2692, 0.204], ["O", "8j", 0.0643, 0.308, 0.2952], ["O", "8j", 0.1037, 0.1271, 0.5097], ["N", "4i", 0.4018, 0, 0.231], ["Br", "4i", 0.212, 0, 0.6088]], "relaxed_in": "r²SCAN+rVV10", "starting_structure": "a measured one from the Crystallography Open Database"}, "values": {"filled_shells": {"C 2p": {"electrons_per_atom": 2.6, "centre_eV": -4.79, "lower_mark_eV": -9.5, "upper_mark_eV": -0.8}, "H 1s": {"electrons_per_atom": 0.6, "centre_eV": -6.32, "lower_mark_eV": -9.8, "upper_mark_eV": -3.0}, "O 2p": {"electrons_per_atom": 4.7, "centre_eV": -3.36, "lower_mark_eV": -8.0, "upper_mark_eV": -0.8}, "N 2p": {"electrons_per_atom": 3.9, "centre_eV": -7.42, "lower_mark_eV": -9.3, "upper_mark_eV": -4.0}, "Br 4p": {"electrons_per_atom": 5.0, "centre_eV": -1.83, "lower_mark_eV": -5.0, "upper_mark_eV": -0.2}}, "shares_within_0.3_eV_of_the_valence_band_top_percent": {"C 2p": 62, "Br 4p": 33, "O 2p": 3, "H 1s": 1, "N 2p": 1, "the rest": 1}, "shares_within_0.3_eV_of_the_conduction_band_bottom_percent": {"C 2p": 73, "O 2p": 24, "the rest": 3}, "shares_of_the_highest_filled_state_percent": {"Br 4p": 47, "C 2p": 44, "O 2p": 7, "N 2p": 1, "H 1s": 1, "the rest": 1}, "shares_of_the_lowest_empty_state_percent": {"C 2p": 73, "O 2p": 24, "the rest": 3}}, "ground_state": {"method": "r²SCAN+rVV10", "program": "our DFT code", "energy_above_hull_meV_per_atom": 214, "magnetic_order": "none"}, "run_times": {"this_property": ["Our DFT code, r²SCAN+rVV10 single point with density of states (52 atoms, 63 k-points, 735-point k-mesh for the density of states): 1.8 min on 16 vCPUs (AMD EPYC)."]}}